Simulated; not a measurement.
{"material": "Be(0001) on MgB-ended MgB₂(10−14) (aluminium diboride structure)", "family": "metal films on borides", "design": {"metal": "Be(0001)", "substrate": "MgB2(10-14):MgB"}, "interface": "Be(0001) on MgB-ended MgB₂(10−14) (aluminium diboride structure)", "metal_structure": "hcp", "model": "A clean film on a clean face, at 0 K. It is strained to a common cell with at least six of its atoms to a layer, and never to a smaller one or a multiple of that, even where the two lattices match, so it usually meets the face at many different sites. The work of adhesion is the work to part them, or twice the metal's surface energy if that is less. The contact angle follows from it by the Young–Dupré equation.", "method": "r²SCAN+rVV10 with PAW at 450 eV, in the DFT code. The learned potential PET-MAD searched for the face's reconstruction and the film's placing, and DFT relaxed the lowest that it found, with the ceramic's lower half held and the film's outer layers rigid. There is no dipole correction. Each material's crystal and surface energy, and an insulator's band edges, were calculated once beforehand, and aren't among this design's timed runs.", "check_against_measurements": {"summary": "The work of adhesion was compared with published wetting, mostly read at second hand (Samsonov 1973, Passerone 2006 and 2007, and others). Nearly all is of liquid drops, whose works were divided by 0.78, the median ratio of the liquids' measured tensions to the calculated surface energies. On 18 pairs, changes were 1.21 J/m² off, against 1.36 for predicting none. All 18 were calculated to wet fully, though 13 were measured at over 90°, perhaps on oxidised faces. Each value is then twice the metal's surface energy, whatever the substrate. With one disputed pair, Cu on TiB₂, the method is no better than predicting no change. The height is unchecked. Those pairs are all on TiB₂, ZrB₂ and HfB₂, so the other borides are unchecked, as are films of Sb, Bi and compounds.", "properties": {"work of adhesion": {"bar": "missed, with an error in a change of 1.21 J/m² where at most 0.45 was allowed, and 55% of signs right where 80% were needed", "least_change_taken_as_resolved": "1.3 J/m²"}}}, "warnings": ["This face's ending names its highest atoms, or an ionic crystal's highest cation, which needn't make up its whole outer plane."], "work_of_adhesion_J_per_m2": 2.4, "work_to_part_J_per_m2": 2.4, "work_to_part_before_sides_relax_J_per_m2": 3.2, "work_to_part_by_PET_MAD_J_per_m2": 1.92, "given_back_as_sides_relax_J_per_m2": {"film": 0.27, "ceramic": 0.53}, "contact_angle_degrees": 78, "metal_surface_energy_J_per_m2": 1.99, "ceramic_surface_energy_mean_of_both_faces_J_per_m2": 2.19, "first_layer_above_highest_ceramic_atom_angstrom": 1.55, "first_layer_to_nearest_ceramic_atom": {"Be–B": {"least_angstrom": 1.93, "mean_angstrom": 2.98, "film_atoms": 15, "film_atoms_near_the_least": 5, "near_means_within_angstrom": 0.35}, "Be–Mg": {"least_angstrom": 2.32, "mean_angstrom": 2.84, "film_atoms": 15, "film_atoms_near_the_least": 8, "near_means_within_angstrom": 0.35}}, "in_the_top_angstrom_of_a_cell_of_the_bare_face": "2 Mg and 2 B", "area_angstrom2": 68.6, "film_principal_strains": [0.0584, -0.0225], "angle_as_laid_between_film_shortest_in_plane_bond_and_face_shortest_repeat_degrees": 18.3, "k_mesh": [4, 2, 1], "crystals": ["MgB₂ is indexed in P6/mmm, with a = 3.067 Å, c = 3.504 Å, as DFT relaxed it. It started from the Crystallography Open Database's entry 1000026, which PET-MAD relaxed first."], "structure_relaxed_by_PET_MAD": {"cell_angstrom": [[-2.95, -5.379, 0.0], [8.336, -8.069, 0.0], [0.0, 0.0, 26.453]], "elements": ["B", "B", "B", "B", "Mg", "Mg", "B", "B", "B", "B", "Mg", "Mg", "B", "B", "B", "B", "Mg", "Mg", "B", "B", "B", "B", "Mg", "Mg", "B", "B", "B", "B", "Mg", "Mg", "B", "B", "B", "B", "Mg", "Mg", "B", "B", "B", "B", "Mg", "Mg", "B", "B", "B", "B", "Mg", "Mg", "B", "B", "B", "B", "Mg", "Mg", "B", "B", "B", "B", "Mg", "Mg", "Be", "Be", "Be", "Be", "Be", "Be", "Be", "Be", "Be", "Be", "Be", "Be", "Be", "Be", "Be", "Be", "Be", "Be", "Be", "Be", "Be", "Be", "Be", "Be", "Be", "Be", "Be", "Be", "Be", "Be", "Be", "Be", "Be", "Be", "Be", "Be", "Be", "Be", "Be", "Be", "Be", "Be", "Be", "Be", "Be", "Be", "Be", "Be", "Be", "Be", "Be", "Be", "Be", "Be", "Be", "Be", "Be", "Be", "Be", "Be"], "positions_angstrom": [[-0.358, -2.421, 5.5], [-1.832, -5.111, 5.5], [0.374, -1.087, 5.5], [-1.101, -3.777, 5.5], [1.284, -7.702, 6.702], [2.759, -5.012, 6.702], [-1.884, -4.214, 6.947], [-0.41, -1.524, 6.947], [-2.01, -5.896, 7.169], [-0.535, -3.206, 7.169], [4.332, -7.623, 7.467], [2.857, -10.313, 7.467], [-0.538, -6.701, 7.817], [0.936, -4.011, 7.817], [0.895, -5.739, 8.002], [2.37, -3.049, 8.002], [5.888, -10.225, 8.265], [7.363, -7.536, 8.265], [2.446, -6.59, 8.505], [3.921, -3.9, 8.505], [2.435, -8.332, 8.795], [3.91, -5.642, 8.795], [-0.97, -4.717, 9.152], [0.505, -2.027, 9.152], [3.944, -9.159, 9.34], [5.418, -6.469, 9.34], [5.418, -8.218, 9.618], [3.943, -10.908, 9.618], [0.477, -7.258, 9.912], [1.951, -4.569, 9.911], [6.878, -9.019, 10.238], [5.401, -11.708, 10.236], [-2.95, -5.383, 10.534], [-1.474, -2.69, 10.536], [3.474, -7.157, 10.652], [1.993, -9.841, 10.65], [-1.498, -6.176, 11.129], [-0.022, -3.486, 11.132], [-0.018, -5.235, 11.395], [1.458, -2.547, 11.392], [4.972, -9.718, 11.6], [6.436, -7.039, 11.573], [1.496, -6.071, 11.775], [2.979, -3.384, 11.763], [1.544, -7.844, 11.975], [3.014, -5.163, 11.971], [-1.982, -4.153, 12.526], [-0.512, -1.483, 12.56], [3.067, -8.681, 12.518], [4.533, -6.002, 12.507], [4.502, -7.722, 12.909], [3.002, -10.405, 12.831], [-0.383, -6.782, 13.172], [1.11, -4.085, 13.175], [5.866, -8.517, 13.784], [4.338, -11.167, 13.608], [5.808, -10.287, 14.005], [7.301, -7.49, 13.981], [2.623, -6.688, 13.654], [4.106, -4.015, 13.646], [-0.606, -9.292, 15.625], [-0.194, -6.958, 15.664], [-2.725, -10.07, 15.561], [0.991, -10.872, 15.712], [1.455, -8.482, 15.8], [-1.086, -11.576, 15.805], [2.72, -12.473, 15.314], [3.032, -10.078, 15.454], [0.544, -13.176, 15.679], [4.278, -14.257, 15.348], [4.875, -11.634, 15.428], [2.151, -14.732, 15.536], [6.097, -15.799, 15.487], [6.395, -13.483, 15.317], [4.059, -16.521, 15.334], [-0.271, -10.526, 17.447], [0.124, -8.208, 17.429], [-2.406, -11.255, 17.41], [1.416, -12.163, 17.385], [1.826, -9.839, 17.436], [-0.699, -12.873, 17.474], [3.065, -13.77, 17.331], [3.504, -11.428, 17.293], [0.961, -14.504, 17.334], [4.719, -15.392, 17.275], [5.124, -13.044, 17.32], [2.645, -16.093, 17.35], [-1.965, -8.944, 17.361], [6.778, -14.656, 17.326], [4.255, -17.724, 17.27], [-0.662, -9.266, 19.168], [-0.234, -6.935, 19.168], [-2.757, -9.983, 19.168], [1.005, -10.88, 19.168], [1.433, -8.548, 19.168], [-1.089, -11.597, 19.168], [2.672, -12.493, 19.168], [3.1, -10.162, 19.168], [0.578, -13.211, 19.168], [4.34, -14.107, 19.168], [4.767, -11.776, 19.168], [2.245, -14.824, 19.168], [6.007, -15.721, 19.168], [6.434, -13.39, 19.168], [3.912, -16.438, 19.168], [-0.249, -10.581, 20.953], [0.179, -8.25, 20.953], [-2.343, -11.298, 20.953], [1.418, -12.194, 20.953], [1.846, -9.864, 20.953], [-0.676, -12.912, 20.953], [3.086, -13.808, 20.953], [3.513, -11.477, 20.953], [0.991, -14.526, 20.953], [4.753, -15.422, 20.953], [5.18, -13.091, 20.953], [2.658, -16.139, 20.953], [-1.916, -8.967, 20.953], [6.848, -14.705, 20.953], [4.325, -17.753, 20.953]]}, "structure_relaxed_by_DFT": {"cell_angstrom": [[-2.95, -5.379, 0.0], [8.336, -8.069, 0.0], [0.0, 0.0, 26.453]], "elements": ["B", "B", "B", "B", "Mg", "Mg", "B", "B", "B", "B", "Mg", "Mg", "B", "B", "B", "B", "Mg", "Mg", "B", "B", "B", "B", "Mg", "Mg", "B", "B", "B", "B", "Mg", "Mg", "B", "B", "B", "B", "Mg", "Mg", "B", "B", "B", "B", "Mg", "Mg", "B", "B", "B", "B", "Mg", "Mg", "B", "B", "B", "B", "Mg", "Mg", "B", "B", "B", "B", "Mg", "Mg", "Be", "Be", "Be", "Be", "Be", "Be", "Be", "Be", "Be", "Be", "Be", "Be", "Be", "Be", "Be", "Be", "Be", "Be", "Be", "Be", "Be", "Be", "Be", "Be", "Be", "Be", "Be", "Be", "Be", "Be", "Be", "Be", "Be", "Be", "Be", "Be", "Be", "Be", "Be", "Be", "Be", "Be", "Be", "Be", "Be", "Be", "Be", "Be", "Be", "Be", "Be", "Be", "Be", "Be", "Be", "Be", "Be", "Be", "Be", "Be"], "positions_angstrom": [[-0.358, -2.421, 5.5], [-1.832, -5.111, 5.5], [0.374, -1.087, 5.5], [-1.101, -3.777, 5.5], [1.284, -7.702, 6.702], [2.759, -5.012, 6.702], [-1.884, -4.214, 6.947], [-0.41, -1.524, 6.947], [-2.01, -5.896, 7.169], [-0.535, -3.206, 7.169], [4.332, -7.623, 7.467], [2.857, -10.313, 7.467], [-0.538, -6.701, 7.817], [0.936, -4.011, 7.817], [0.895, -5.739, 8.002], [2.37, -3.049, 8.002], [5.888, -10.225, 8.265], [7.363, -7.536, 8.265], [2.446, -6.59, 8.505], [3.921, -3.9, 8.505], [2.435, -8.332, 8.795], [3.91, -5.642, 8.795], [-0.97, -4.717, 9.152], [0.505, -2.027, 9.152], [3.944, -9.159, 9.34], [5.418, -6.469, 9.34], [5.418, -8.218, 9.618], [3.943, -10.908, 9.618], [0.481, -7.262, 9.924], [1.954, -4.573, 9.922], [6.88, -9.02, 10.234], [5.408, -11.709, 10.229], [-2.939, -5.392, 10.559], [-1.463, -2.704, 10.554], [3.472, -7.16, 10.661], [1.998, -9.844, 10.665], [-1.494, -6.181, 11.148], [-0.018, -3.494, 11.146], [-0.004, -5.248, 11.402], [1.472, -2.562, 11.406], [4.973, -9.729, 11.61], [6.442, -7.036, 11.594], [1.506, -6.082, 11.792], [2.987, -3.393, 11.788], [1.544, -7.847, 11.998], [3.015, -5.17, 11.986], [-1.951, -4.165, 12.564], [-0.484, -1.49, 12.561], [3.071, -8.684, 12.529], [4.532, -6.004, 12.5], [4.51, -7.725, 12.884], [3.01, -10.414, 12.853], [-0.35, -6.8, 13.195], [1.14, -4.121, 13.198], [5.884, -8.511, 13.768], [4.373, -11.165, 13.61], [5.846, -10.277, 13.989], [7.316, -7.489, 13.991], [2.66, -6.72, 13.688], [4.124, -4.04, 13.68], [-0.59, -9.299, 15.654], [-0.168, -6.98, 15.679], [-2.713, -10.096, 15.567], [1.016, -10.886, 15.751], [1.473, -8.474, 15.809], [-1.073, -11.574, 15.81], [2.725, -12.484, 15.327], [3.041, -10.08, 15.434], [0.566, -13.184, 15.734], [4.284, -14.306, 15.309], [4.916, -11.647, 15.422], [2.151, -14.745, 15.518], [6.123, -15.804, 15.499], [6.403, -13.486, 15.301], [4.105, -16.553, 15.309], [-0.267, -10.525, 17.465], [0.132, -8.208, 17.448], [-2.39, -11.25, 17.435], [1.43, -12.168, 17.431], [1.836, -9.833, 17.453], [-0.683, -12.854, 17.492], [3.067, -13.777, 17.326], [3.509, -11.436, 17.283], [0.978, -14.514, 17.355], [4.732, -15.388, 17.256], [5.124, -13.045, 17.31], [2.658, -16.088, 17.355], [-1.964, -8.933, 17.384], [6.788, -14.649, 17.33], [4.258, -17.716, 17.275], [-0.647, -9.265, 19.177], [-0.22, -6.934, 19.177], [-2.742, -9.982, 19.177], [1.02, -10.879, 19.177], [1.447, -8.548, 19.177], [-1.075, -11.596, 19.177], [2.687, -12.493, 19.177], [3.114, -10.162, 19.177], [0.592, -13.21, 19.177], [4.354, -14.106, 19.177], [4.782, -11.775, 19.177], [2.26, -14.824, 19.177], [6.021, -15.72, 19.177], [6.449, -13.389, 19.177], [3.927, -16.438, 19.177], [-0.234, -10.58, 20.962], [0.193, -8.249, 20.962], [-2.329, -11.297, 20.962], [1.433, -12.194, 20.962], [1.861, -9.863, 20.962], [-0.662, -12.911, 20.962], [3.1, -13.808, 20.962], [3.528, -11.476, 20.962], [1.006, -14.525, 20.962], [4.768, -15.421, 20.962], [5.195, -13.09, 20.962], [2.673, -16.139, 20.962], [-1.901, -8.966, 20.962], [6.862, -14.704, 20.962], [4.34, -17.752, 20.962]]}, "run_times": ["search of a film's placings with PET-MAD (120 atoms): 145 s on 16 vCPUs (AMD EPYC).", "r²SCAN+rVV10 relaxation of a slab, 5 runs (60 to 120 atoms): 30 to 360 s each on 16 vCPUs (AMD EPYC, Intel Xeon)."]}